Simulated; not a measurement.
{"series": "C2H2* → CHC* + H* on IrAl(110)", "what_changes": "the layer that covers the face", "about": "These values are gathered from the members' own records, and the series may have further members that aren't given here. A pair of members is compared in the methods that have both. The methods disagree on it if two put it in opposite orders, each by more than any stated margin, and it's otherwise too close to tell if one is within that margin. Signs are counted likewise. A percentage is null where the mean size is within the margin. Agreement between methods doesn't show that they're right.", "quantities": [{"quantity": "the top above the free molecule, in eV", "methods_and_checks": ["Plane-wave PAW DFT. rev-vdW-DF2 made the structures and vibrations, from starts that learned potentials proposed, and r²SCAN+rVV10, optB88-vdW and RPBE are single points on those structures. optB88-vdW is close kin to rev-vdW-DF2, so their agreement shows little. RPBE has no dispersion, so it binds large fragments too weakly, to the slab and to each other. A star marks what is adsorbed. Energies are electronic, with no zero-point energy unless they say so. PET-MAD ran with D3 dispersion. A covered cell keeps its whole layer, and no barrier to getting through that is counted. Against 15 barriers of small molecules on Ru, Rh, Ir and NiAl, derived from measurements (three are those of functionals that match molecular beams, one of them RPBE), the mean absolute error was 0.41 eV (46% of the mean size) in rev-vdW-DF2, 0.50 (55%) in r²SCAN+rVV10, 0.35 (39%) in optB88-vdW and 0.16 (18%) in RPBE. On average rev-vdW-DF2 put the 7 from the gas 0.56 eV (77%) too low, the 5 splittings on the surface 0.29 eV (31%) too low and the 3 recombinations 0.28 eV (22%) too high. In rev-vdW-DF2, 29 differences between them of over 0.2 eV (0.87 on average) were 58% off, and 86% had the right sign. So rev-vdW-DF2 missed our pass mark (0.2 eV and 25%, with differences under 50% off and 85% right in sign). RPBE met it. Trends between faces are barely tested. No measured case had a halogen, a precursor or a large ligand, or was on Mo or a silicide. That check is of clean faces. Among spectators only two values were checked, water's binding among O on Ru and CO's barrier to burning among O on Rh (with 0.44 of a layer, against the measured 0.5), and the mean absolute error was 0.18 eV (20% of the mean size) in rev-vdW-DF2, 0.33 (37%) in r²SCAN+rVV10, 0.18 (21%) in optB88-vdW and 0.27 (30%) in RPBE. These are too few for a pass."], "members": [{"member": "none", "rev-vdW-DF2": -1.08, "r²SCAN+rVV10": -1.38, "optB88-vdW": -0.86, "RPBE": -0.38}, {"member": "Al*, 16 in the cell, or 15.6 a nm²", "rev-vdW-DF2": -0.4, "r²SCAN+rVV10": -0.68, "optB88-vdW": -0.37, "RPBE": 0.4}], "agreement": {"margin": 0.05, "all methods but RPBE": {"on_each_member's_sign": {"agree": 2, "disagree": 0}, "on_each_pair's_order": {"agree": 1, "disagree": 0}}, "all methods": {"on_each_member's_sign": {"agree": 1, "disagree": 1}, "on_each_pair's_order": {"agree": 1, "disagree": 0}}, "r²SCAN+rVV10 against rev-vdW-DF2": {"on_each_member's_sign": {"agree": 2, "disagree": 0}, "on_each_pair's_order": {"agree": 1, "disagree": 0}, "mean_difference": -0.29, "mean_absolute_difference_as_percent_of_the_mean_size": 39.2, "mean_absolute_difference_in_changes_between_members_as_percent_of_their_mean_size": 2.9}, "optB88-vdW against rev-vdW-DF2": {"on_each_member's_sign": {"agree": 2, "disagree": 0}, "on_each_pair's_order": {"agree": 1, "disagree": 0}, "mean_difference": 0.125, "mean_absolute_difference_as_percent_of_the_mean_size": 16.9, "mean_absolute_difference_in_changes_between_members_as_percent_of_their_mean_size": 27.9}, "RPBE against rev-vdW-DF2": {"on_each_member's_sign": {"agree": 1, "disagree": 1}, "on_each_pair's_order": {"agree": 1, "disagree": 0}, "mean_difference": 0.75, "mean_absolute_difference_as_percent_of_the_mean_size": 101.4, "mean_absolute_difference_in_changes_between_members_as_percent_of_their_mean_size": 14.7}}}]}